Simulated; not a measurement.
{"formula": "C10H20I8S4", "space_group": "P-1", "property": "Bader charges", "method": {"name": "r²SCAN+rVV10, with Bader's analysis of the density", "program": "our DFT code", "known_error": "In our tests on over 100 crystals, our DFT code's and VASP's mean charges of an element differed by 0.01 e in the median, and by about 0.3 e at most, in perchlorates, where our DFT code's match a calculation with all the electrons."}, "notes": ["Sites are numbered by element in the order of the structure's list, and are given only where an element's atoms differ by 0.05 e or more.", "A Bader charge is not an oxidation state: in a salt it's usually smaller, and in an alloy it also counts how the atoms share the space.", "Our own script averages the atoms' charges, and gives any maximum of the density on a bond between two like atoms of a non-metal or metalloid to those atoms.", "The values leave out spin–orbit coupling.", "The remaining notes are on the crystal's structure and ground state.", "In a crystal of molecules, the gap in r²SCAN+rVV10 was typically 35 to 45% narrower than by G₀W₀ in our tests.", "With spin–orbit coupling a gap in r²SCAN+rVV10 is usually too narrow, so it needn't be nearer the real one than the gap without."], "values": {"mean_charges_e": {"C": -0.08, "H": 0.07, "S": 0.07, "I": -0.11}, "charges_of_unlike_sites_e": {"C1": -0.11, "C2": -0.1, "C3": -0.11, "C4": -0.11, "C5": 0.02, "H1": 0.09, "H2": 0.09, "H3": 0.05, "H4": 0.06, "H5": 0.09, "H6": 0.09, "H7": 0.03, "H8": 0.09, "H9": 0.07, "H10": 0.05, "I1": 0.04, "I2": -0.25, "I3": -0.28, "I4": 0.05}, "mean_basin_volumes_Å3": {"C": 8.8, "H": 6.3, "S": 22.0, "I": 46.4}}, "structure": {"cell": {"a": 8.367, "b": 8.976, "c": 10.145, "alpha": 65.22, "beta": 79.14, "gamma": 82.7}, "sites": [["C", "2i", 0.0586, 0.1775, 0.3157], ["C", "2i", 0.1082, 0.7434, 0.7193], ["C", "2i", 0.2212, 0.3322, 0.0278], ["C", "2i", 0.3447, 0.4892, 0.7614], ["C", "2i", 0.3451, 0.4548, 0.9219], ["H", "2i", 0.0694, 0.1452, 0.4303], ["H", "2i", 0.08, 0.0662, 0.2945], ["H", "2i", 0.0976, 0.3759, 0.0035], ["H", "2i", 0.124, 0.7264, 0.8293], ["H", "2i", 0.2019, 0.8236, 0.641], ["H", "2i", 0.2458, 0.2111, 0.0242], ["H", "2i", 0.3242, 0.5693, 0.938], ["H", "2i", 0.3844, 0.3799, 0.7399], ["H", "2i", 0.4248, 0.5878, 0.6884], ["H", "2i", 0.468, 0.4055, 0.9455], ["S", "2i", 0.1423, 0.5443, 0.7085], ["S", "2i", 0.225, 0.3112, 0.213], ["I", "2i", 0.195, 0.6663, 0.4023], ["I", "2i", 0.2291, 0.8274, 0.0929], ["I", "2i", 0.2476, 0.1483, 0.6625], ["I", "2i", 0.4798, 0.0828, 0.2818]], "relaxed_in": "r²SCAN+rVV10", "starting_structure": "a measured one from the Crystallography Open Database"}, "ground_state": {"method": "r²SCAN+rVV10", "program": "our DFT code", "energy_above_hull_meV_per_atom": 35, "magnetic_order": "none"}, "run_times": {"this_property": ["Our DFT code, r²SCAN+rVV10 single point with Bader charges (42 atoms, 75 k-points): 57 s on 16 vCPUs (Intel Xeon)."]}}